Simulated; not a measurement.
{"formula": "BiScO3", "space_group": "Pnma", "property": "vacancy", "of": {"defect": "O vacancy", "site": ["O", "8d", 0.015, 0.6543, 0.4661], "charge": 0}, "method": {"name": "r²SCAN supercell, relaxed in a fixed cell", "program": "dft", "known_error": "In 25 pure metals the vacancy's energy was 0.3 eV from the measured one on average and up to 1.1 eV off, and O's in twelve oxides 0.8 eV and up to 1.9; no alloy or metallic compound was checked, and of magnetic compounds only two oxides, whose O vacancies were 0.3 and 0.9 eV too high."}, "notes": ["It is in a supercell of 160 atoms that repeats every 11.7 Å.", "In the compound the chemical potential of O is at most its element's, and wherever it is lower, the vacancy costs less by as much.", "Only the neutral defect was calculated, though in a crystal with a gap a charged one may cost less.", "An element's sites are numbered in the order in which the structure lists them.", "The values leave out spin–orbit coupling.", "The remaining notes are on the crystal's structure and ground state.", "With spin–orbit coupling a gap in r²SCAN is usually too narrow, so it needn't be nearer the real one than the gap without."], "caution": "The crystal's structure or ground state is in some doubt; see the notes after the results.", "values": {"formation_energy_with_its_atom_put_in_its_element_eV": 4.59, "the_same_with_no_atom_moved_eV": 5.01, "element_as": "O₂ molecules", "change_of_net_moment_muB": 0.0}, "structure": {"cell": {"a": 11.66, "b": 16.195, "c": 5.834}, "sites": [["Bi", "4c", 0.111, 0.25, 0.1883], ["Bi", "4c", 0.3792, 0.25, 0.8206], ["Bi", "8d", 0.1349, 0.0007, 0.321], ["Sc", "8d", 0.1212, 0.1251, 0.7542], ["Sc", "8d", 0.1285, 0.6247, 0.7509], ["O", "4c", 0.1626, 0.25, 0.8207], ["O", "4c", 0.3255, 0.25, 0.1829], ["O", "8d", 0.0092, 0.1482, 0.0369], ["O", "8d", 0.015, 0.6543, 0.4661], ["O", "8d", 0.0815, 0.5007, 0.6852], ["O", "8d", 0.233, 0.1043, 0.4671], ["O", "8d", 0.2551, 0.0927, 0.9731]], "relaxed_in": "r²SCAN", "starting_structure": "a measured one from the Crystallography Open Database"}, "ground_state": {"method": "r²SCAN", "program": "dft", "energy_above_hull_meV_per_atom": 25, "magnetic_order": "none"}, "notes_on_the_results": {"notes": ["Of the sites that DFT relaxed, the cheapest is O4.", "Relaxing moves the nearest atoms: 2 Sc by 0.12 Å outwards; 1 Bi by 0.33 Å inwards.", "The crystal's gap in r²SCAN is 3.23 eV, and the vacancy leaves 2.0 electrons in it, about 1.8 eV above the valence band.", "A learned potential (PET-OMat) gave DFT its first guesses. It also pushed the atoms around this vacancy to look for other minima, and the lowest that it reached in that way led DFT to the same energy as another starting structure. From the undistorted crystal, DFT reached the same energy. Also relaxed: O7, 0.04 eV higher (its largest move is Bi's 0.37 Å and its highest filled level lies about 1.8 eV above the valence band); O5, 0.11 eV higher (its largest move is Bi's 0.32 Å and its highest filled level lies about 1.6 eV above the valence band); O2, 0.13 eV higher (its largest move is Bi's 0.33 Å and its highest filled level lies about 1.5 eV above the valence band); O1, 0.16 eV higher; O6, 0.25 eV higher; O3, 0.31 eV higher.", "The remaining notes are on the crystal's structure and ground state.", "The ground state's band edges weren't searched for again with spin–orbit coupling, so its gap with that may be too wide.", "Without spin–orbit coupling, a wide gap in r²SCAN of an oxide of Bi is typically within about 10% of the measured edge of absorption."]}, "run_times": {"this_property": ["Choice of a supercell: 1 s on 16 vCPUs (AMD EPYC).", "The learned potential PET-OMat, relaxations of a supercell with a vacancy (159 atoms, 7 defect positions): 4.5 min on 16 vCPUs (AMD EPYC).", "r²SCAN relaxation in a fixed cell, 14 runs (4 k-points): from 77 s (159 atoms, 10 steps) to 5.1 min (159 atoms, 9 steps) on 16 vCPUs, summing to 38 min.", "r²SCAN single point, 39 runs: from 20 s (80 atoms, 8 k-points) to 3.9 min (159 atoms, 4 k-points, spin-polarised) on 16 vCPUs, summing to 77 min.", "Together these used 32 vCPU-hours.", "Its runs, timed or not, include those on the perfect crystal, but not any shared ones behind its element's energy."]}}